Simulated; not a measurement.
{"film": "amorphous Na₂Si₂O₅", "gas": "H₂", "bond": "Na–O", "reaction": "Na–O + H₂ → Na–H + H–O", "method": "Plane-wave PAW DFT in VASP 6.6.1, at Γ, in fixed periodic cells with one molecule and no spin. The learned potential PET-MAD, with D3(BJ), proposed paths from each bond's roomiest sides, chose the bonds that DFT repeats, and chose the optimiser's steps. r²SCAN+rVV10 converged every minimum and saddle on its own forces at 400 eV, and relaxed down both sides of each saddle. Vibrations, and the energies that an outcome or a doubt quotes, are also at those settings. The other energies are single points at those structures, at 600 eV and with harder PAW datasets for most non-metals, in r²SCAN+rVV10, r²SCAN, rev-vdW-DF2 and PBE0-D3(BJ), of which the last three may prefer other structures. The top and the products were also tried as a triplet and with opposed spins, in r²SCAN+rVV10.", "cells": "The film is modelled by 6 periodic cells, with no surface, which were chosen from 8 for a low energy, a wide gap and few dangling bonds. First the learned potential PET-MAD-S 1.6 quenched them from the melt at a median of about 70 K/ps, with springs to keep hot anions from pairing. r²SCAN, in an earlier build of our DFT code, then aged each by keeping whichever of over 100 local disturbances lowered it, and r²SCAN+rVV10 relaxed it to zero stress. This record uses 3 of them, with their atoms relaxed again in VASP.", "atoms_in_a_cell": {"Na": 24, "O": 60, "Si": 24}, "check_against_measurements": "These reactions missed our check against the literature, which is thin, and covers only H₂O and H₂ at Si–O, Ge–O, Si–Si and Si–N. With zero-point energies, r²SCAN+rVV10's lowest energies of reaction were 0.5 to 1.6 eV under four measured enthalpies, in silica, a sodium silicate and amorphous silicon, with one sign right. That mean error of 1.1 eV, or 530% of their size, misses both our first mark of 35% and the looser 0.3 eV that replaced it. Looking afterwards, we found each measured value between our lowest and typical ones, so these quickly made cells' most strained bonds are probably weaker than those that such measurements see. Only two of three measured orders were right, as H₂ came out harder to free from silicon than from its nitride. Two barriers met their mark of 25% on average, which says little: H₂'s release from silicon was 36% too high, and SiO₂'s typical barrier for H₂O matched a value that a model only extrapolates from the growth of cracks.", "known_errors": "In 14 such reactions of small molecules, all four functionals put the top too low against CCSD(T), by 0.16 to 0.23 eV on average (12 to 18%). So their agreement doesn't bound the error, and a rate may be 10³ to 10⁴ times too high at 25 °C, though tunnelling would raise the true one. Their energies of reaction were 0.03 to 0.05 eV off (4 to 8%). At 26 bonds in films, none of them a sulphide or selenide, our second DFT code agreed in r²SCAN+rVV10 to about 0.01 eV (1 to 2%). So did a 2×2×2 mesh, but for In₂O₃ and silicon's Si–Si, where it was 0.05 to 0.08 eV higher (3 to 13%). The search can miss the molecule's lowest pose near a bond, which leaves a barrier too low. The rest is by the learned potential. In a cell twice as wide, tops moved by 0.05 eV on average (3%) and products by 0.08 eV (13%), mostly down. The choice of random bonds leaves a typical value unsure by about 0.2 eV (11% of a top, and 27% of an energy of reaction), and a lowest value depends on these cells' few most strained bonds. The search is less sure in a film with a metal. In three of six such cases, twice the effort found a top or products 0.3 to 0.4 eV lower (about half the lowest values' mean size). It moved medians by up to 0.4 eV (45% of their mean size) for H₂O, and by up to 1.9 eV (160%) for HBr in Al₂O₃, so a large molecule's typical values in a dense film mean little.", "definitions": "The molecule H–Y splits across one of the film's bonds M–X, to give M–Y and X–H. Here M is Na, X is O, and Y is the molecule's other H. At a metal, Y usually ends among several cations, of which M is only one and needn't be the nearest, so a film's different bonds can give much the same products. Energies over the free gas include the strain of making room in a cell of fixed volume, which a surface would spare, and which can outweigh the bonds' own energies in a dense film or for a large molecule. The molecule reacts alone, inside the film. A second molecule, a surface, a charge or a radical can lower the barrier greatly. Other reactions, as where H goes to an atom that isn't bonded to M, weren't searched, and may be easier or end lower. These products too may lie lower once they have moved further apart. The top is the path's highest saddle, and the barrier counts from the lowest minimum found before it, which is usually the intact molecule near the bond or bound to M. Its way through the film to that minimum isn't included, and may be the slower step. The potential also proposed other forms of the molecule and of the products near the path's two ends, and the ways between those and the path weren't followed. The energy of reaction is that of the products' lowest form found. Where the film relaxed lower once the gas was taken away, energies count from that. Rates are for one bond, by harmonic transition-state theory, with no tunnelling or back reaction. Only the molecule, M, X and X's own H vibrate, none more softly than 60 cm⁻¹. A prefactor goes with the barrier as given, and so holds the zero-point term. The rate at 1 bar is the rate once there times the chance that a molecule is there, in equilibrium with an ideal gas, and free energies have each gas at 1 bar. The film needn't last at these temperatures.", "search": "The cells have 286 such bonds. The potential searched 24 at random, and 24 more whose tops or products were their cell's lowest in a quicker look at the rest. At the random ones it found products that didn't last at 15, a saddle at 7 and other bonds reacting too or instead at 2. Those counts aren't DFT's.", "summary_eV": {"the lowest top over the free gas": {"r²SCAN+rVV10": 0.9, "r²SCAN": 1.02, "rev-vdW-DF2": 1.04, "PBE0-D3(BJ)": 0.83, "note": "M and X stay bonded."}, "the barrier at the bond with the lowest top": {"r²SCAN+rVV10": 1.04, "r²SCAN": 1.07, "rev-vdW-DF2": 1.13, "PBE0-D3(BJ)": 1.0, "note": "M and X stay bonded."}, "the lowest energy of reaction": {"r²SCAN+rVV10": 0.52, "r²SCAN": 0.64, "rev-vdW-DF2": 0.54, "PBE0-D3(BJ)": 0.42, "note": "M and X stay bonded."}, "a typical top over the free gas": {"r²SCAN+rVV10": 1.68, "r²SCAN": 1.8, "rev-vdW-DF2": 1.83, "PBE0-D3(BJ)": 1.65, "note": "It's over 2 bonds. The potential found a path of this reaction's own at only 7 of 24 random bonds. M and X stay bonded at 2 of them. A doubt at one of them: With the gas taken from the path's start, the film relaxes to a form 1.40 eV over its first, so energies over the bare film may be too high by as much, and the barrier off by as much."}, "a typical barrier": {"note": "None is given at a metal, where it would mostly measure dragging a bound molecule from another cation to a crowded bond."}, "a typical energy of reaction": {"r²SCAN+rVV10": 1.54, "r²SCAN": 1.66, "rev-vdW-DF2": 1.61, "PBE0-D3(BJ)": 1.45, "note": "It's over 2 bonds. The potential found a path of this reaction's own at only 7 of 24 random bonds. M and X stay bonded at 2 of them. A doubt at one of them: With the gas taken from the path's start, the film relaxes to a form 1.40 eV over its first, so energies over the bare film may be too high by as much, and the barrier off by as much."}}, "methods_agree_on": {"the sign of the lowest energy of reaction": true, "the sign of a typical energy of reaction": true, "the order of the bonds' tops": true, "the order of their energies of reaction": false}, "bonds": [{"cell": 1, "atoms_M_and_X": [4, 78], "chosen_for": "being typical", "outcome": "The path has one saddle. M and X stay bonded in the products.", "over_the_free_gas_and_the_bare_film_eV": {"before the top": {"r²SCAN+rVV10": -0.16, "r²SCAN": -0.07, "rev-vdW-DF2": -0.08, "PBE0-D3(BJ)": -0.19}, "top": {"r²SCAN+rVV10": 1.8, "r²SCAN": 1.92, "rev-vdW-DF2": 1.89, "PBE0-D3(BJ)": 1.72}, "products": {"r²SCAN+rVV10": 1.62, "r²SCAN": 1.76, "rev-vdW-DF2": 1.57, "PBE0-D3(BJ)": 1.53}}, "barrier_eV": {"r²SCAN+rVV10": 1.96, "r²SCAN": 1.99, "rev-vdW-DF2": 1.97, "PBE0-D3(BJ)": 1.91}, "r²SCAN+rVV10": {"zero-point_energies_to_add_eV": {"before the top": 0.13, "top": 0.14, "products": 0.16}, "top's_imaginary_wavenumber_with_the_rest_of_the_film_held_per_cm": 251, "bare_film": {"M's_neighbours_Å": "O 2.23, O 2.25, O 2.32, O 2.60, O 2.70", "X's_neighbours_Å": "Si 1.58, Na 2.23, Na 2.32, Na 2.69", "angles_at_X_from_M_degrees": [97, 97, 134], "distances_Å": {"M–X": 2.23}, "Bader_charges": {"M": 0.88, "X": -1.62}, "gap_at_Γ_eV": {"r²SCAN+rVV10": 4.21, "PBE0-D3(BJ)": 6.2}}, "before the top": {"distances_Å": {"M–X": 2.22, "M–Y": 2.52, "Y–H": 0.76, "X–H": 3.12}, "Bader_charges": {"M": 0.88, "X": -1.62, "Y": 0.03, "H": -0.05}, "Y's_neighbours_Å": "H 0.76", "gap_at_Γ_eV": {"r²SCAN+rVV10": 4.32, "PBE0-D3(BJ)": 6.29}}, "top": {"distances_Å": {"M–X": 2.83, "M–Y": 2.1, "Y–H": 2.48, "X–H": 0.97}, "Bader_charges": {"M": 0.84, "X": -1.46, "Y": -0.75, "H": 0.61}, "other_bonds_changed": {"made": {"Na–O": 1}, "parted": {"Na–O": 2}}, "gap_at_Γ_eV": {"r²SCAN+rVV10": 3.28, "PBE0-D3(BJ)": 4.9}}, "products": {"distances_Å": {"M–X": 2.43, "M–Y": 2.18, "Y–H": 3.8, "X–H": 1.01}, "Bader_charges": {"M": 0.86, "X": -1.53, "Y": -0.76, "H": 0.67}, "Y's_neighbours_Å": "Na 2.18, Na 2.32, Na 2.38, Na 2.40", "other_bonds_changed": {"made": {"Na–O": 1}, "parted": {"Na–O": 3}}, "gap_at_Γ_eV": {"r²SCAN+rVV10": 3.23, "PBE0-D3(BJ)": 4.87}}, "atoms_about_M_at_the_top_Å": "Na(M) 0.00 0.00 0.00; H(Y) 0.53 2.03 0.14; O -1.93 -0.16 -1.07; O 1.70 -1.41 -0.17; H(H) 1.31 0.50 1.94; O 1.02 0.08 -2.27; O -1.49 -1.78 1.04; O(X) 0.69 0.72 2.65; Si -2.56 -1.20 -0.07; Si 1.85 -1.15 -1.83; Na -1.74 2.20 -1.00; Na 2.75 1.48 -0.38; Na -1.70 2.65 1.83; O 3.97 -0.26 0.83; Si 1.06 2.12 3.42; Na 0.46 -1.43 3.95; O -1.41 4.19 0.11; O 1.61 3.30 2.49; Na 0.68 4.51 -0.52; O -0.38 2.69 3.94; O 2.14 1.80 4.58", "rates": {"25 °C": {"log10_prefactor_per_s": 12.4, "log10_rate_once_there_per_s": -20.8, "log10_rate_at_1_bar_per_s": -25.1, "its_range_over_the_methods": [-27.3, -23.8], "free_energy_of_reaction_eV": 2.08}, "400 °C": {"log10_prefactor_per_s": 12.4, "log10_rate_once_there_per_s": -2.3, "log10_rate_at_1_bar_per_s": -7.4, "its_range_over_the_methods": [-8.3, -6.8], "free_energy_of_reaction_eV": 2.56}, "900 °C": {"log10_prefactor_per_s": 12.4, "log10_rate_once_there_per_s": 3.9, "log10_rate_at_1_bar_per_s": -1.3, "its_range_over_the_methods": [-1.8, -1.0], "free_energy_of_reaction_eV": 3.19}}}}, {"cell": 1, "atoms_M_and_X": [6, 61], "chosen_for": "being typical", "outcome": "The path has one saddle. The barrier counts from another minimum of the molecule's, which lies 0.48 eV under the path's start. With the rest of the film held, the reacting atoms have no unstable vibration at the top, so their softest stands in for it, and any rate is rougher. The products' lowest form is 0.08 eV under the path's own end. M and X stay bonded in the products.", "over_the_free_gas_and_the_bare_film_eV": {"before the top": {"r²SCAN+rVV10": 0.79, "r²SCAN": 0.91, "rev-vdW-DF2": 0.77, "PBE0-D3(BJ)": 0.79}, "top": {"r²SCAN+rVV10": 1.56, "r²SCAN": 1.67, "rev-vdW-DF2": 1.77, "PBE0-D3(BJ)": 1.59}, "products": {"r²SCAN+rVV10": 1.46, "r²SCAN": 1.56, "rev-vdW-DF2": 1.65, "PBE0-D3(BJ)": 1.37}}, "barrier_eV": {"r²SCAN+rVV10": 0.77, "r²SCAN": 0.77, "rev-vdW-DF2": 1.0, "PBE0-D3(BJ)": 0.8}, "r²SCAN+rVV10": {"zero-point_energies_to_add_eV": {"before the top": 0.09, "top": 0.09, "products": 0.17}, "bare_film": {"M's_neighbours_Å": "O 2.24, O 2.32, O 2.40, O 2.50, O 2.51", "X's_neighbours_Å": "Si 1.57, Na 2.24, Na 2.28, Na 2.34", "angles_at_X_from_M_degrees": [86, 116, 120], "distances_Å": {"M–X": 2.24}, "Bader_charges": {"M": 0.88, "X": -1.61}, "gap_at_Γ_eV": {"r²SCAN+rVV10": 4.21, "PBE0-D3(BJ)": 6.2}}, "before the top": {"distances_Å": {"M–X": 2.18, "M–Y": 4.34, "Y–H": 0.75, "X–H": 2.41}, "Bader_charges": {"M": 0.88, "X": -1.6, "Y": -0.05, "H": 0.05}, "Y's_neighbours_Å": "H 0.75", "other_bonds_changed": {"made": {"Na–O": 7}, "parted": {"Na(M)–O": 1, "Na–O": 6, "Na–O(X)": 1}}, "gap_at_Γ_eV": {"r²SCAN+rVV10": 3.88, "PBE0-D3(BJ)": 5.86}}, "top": {"distances_Å": {"M–X": 2.31, "M–Y": 2.25, "Y–H": 1.11, "X–H": 1.16}, "Bader_charges": {"M": 0.86, "X": -1.49, "Y": -0.59, "H": 0.47}, "other_bonds_changed": {"made": {"Na–O": 8, "Na(M)–O": 1}, "parted": {"Na(M)–O": 1, "Na–O": 4, "Na–O(X)": 2}}, "gap_at_Γ_eV": {"r²SCAN+rVV10": 4.12, "PBE0-D3(BJ)": 5.96}}, "products": {"distances_Å": {"M–X": 2.36, "M–Y": 2.09, "Y–H": 3.83, "X–H": 1.04}, "Bader_charges": {"M": 0.86, "X": -1.53, "Y": -0.75, "H": 0.65}, "Y's_neighbours_Å": "Na 2.09, Na 2.10, Na 2.17, Na 2.23", "other_bonds_changed": {"made": {"Na–O": 8, "Na–H(Y)": 3}, "parted": {"Na(M)–O": 1, "Na–O": 4, "Na–O(X)": 1}}, "gap_at_Γ_eV": {"r²SCAN+rVV10": 3.31, "PBE0-D3(BJ)": 4.98}}, "atoms_about_M_at_the_top_Å": "Na(M) 0.00 0.00 0.00; H(H) 0.16 -1.10 -1.79; O -2.00 -0.64 0.66; H(Y) 0.21 -0.08 -2.24; O(X) 0.15 -2.03 -1.09; O 2.09 0.07 1.00; O -0.50 2.36 -0.51; O 0.24 1.61 1.94; Si -0.70 2.59 1.04; Si 1.91 1.62 1.64; Si -2.55 -1.90 -0.11; O 2.76 -1.71 -0.81; Si 1.57 -2.77 -1.11; O -2.65 -1.45 -1.79; Na 2.37 0.45 -2.71; Na -0.23 2.25 -2.98; Na -1.82 0.02 -3.28; O 1.61 -3.99 -0.03; O 1.92 -3.35 -2.56", "rates": {"25 °C": {"log10_prefactor_per_s": 12.2, "log10_rate_once_there_per_s": -0.9, "log10_rate_at_1_bar_per_s": -20.4, "its_range_over_the_methods": [-23.9, -20.4], "free_energy_of_reaction_eV": 1.93}, "400 °C": {"log10_prefactor_per_s": 11.6, "log10_rate_once_there_per_s": 5.9, "log10_rate_at_1_bar_per_s": -5.6, "its_range_over_the_methods": [-7.1, -5.6], "free_energy_of_reaction_eV": 2.43}, "900 °C": {"log10_prefactor_per_s": 11.4, "log10_rate_once_there_per_s": 8.0, "log10_rate_at_1_bar_per_s": -0.5, "its_range_over_the_methods": [-1.4, -0.5], "free_energy_of_reaction_eV": 3.09}}}, "doubts": ["Some of these results are doubtful; see the notes after them."], "notes_on_the_results": {"doubts": ["With the gas taken from the path's start, the film relaxes to a form 1.40 eV over its first, so energies over the bare film may be too high by as much, and the barrier off by as much."]}}, {"cell": 1, "atoms_M_and_X": [10, 25], "chosen_for": "being typical", "no_result": "r²SCAN+rVV10 gave no result here. The search hadn't ended after 240 DFT calculations."}, {"cell": 1, "atoms_M_and_X": [19, 67], "chosen_for": "a low top", "outcome": "The path has one saddle. The molecule rests on another atom than M, and the barrier includes its move from there, where it may split more easily.", "over_the_free_gas_and_the_bare_film_eV": {"before the top": {"r²SCAN+rVV10": 0.12, "r²SCAN": 0.21, "rev-vdW-DF2": 0.22, "PBE0-D3(BJ)": 0.09}, "top": {"r²SCAN+rVV10": 1.42, "r²SCAN": 1.54, "rev-vdW-DF2": 1.54, "PBE0-D3(BJ)": 1.33}, "products": {"r²SCAN+rVV10": 1.32, "r²SCAN": 1.44, "rev-vdW-DF2": 1.4, "PBE0-D3(BJ)": 1.21}}, "barrier_eV": {"r²SCAN+rVV10": 1.31, "r²SCAN": 1.33, "rev-vdW-DF2": 1.32, "PBE0-D3(BJ)": 1.24}, "r²SCAN+rVV10": {"zero-point_energies_to_add_eV": {"before the top": 0.14, "top": 0.15, "products": 0.18}, "top's_imaginary_wavenumber_with_the_rest_of_the_film_held_per_cm": 389, "bare_film": {"M's_neighbours_Å": "O 2.32, O 2.38, O 2.41, O 2.55", "X's_neighbours_Å": "Si 1.61, Na 2.39, Na 2.41, Na 2.45, Na 2.69", "angles_at_X_from_M_degrees": [76, 89, 112, 137], "distances_Å": {"M–X": 2.41}, "Bader_charges": {"M": 0.88, "X": -1.63}, "gap_at_Γ_eV": {"r²SCAN+rVV10": 4.21, "PBE0-D3(BJ)": 6.2}}, "before the top": {"distances_Å": {"M–X": 2.41, "M–Y": 2.48, "Y–H": 0.75, "X–H": 2.85}, "Bader_charges": {"M": 0.88, "X": -1.63, "Y": 0.0, "H": -0.03}, "Y's_neighbours_Å": "H 0.75, Na 2.30, Na 2.41", "gap_at_Γ_eV": {"r²SCAN+rVV10": 4.29, "PBE0-D3(BJ)": 6.29}}, "top": {"distances_Å": {"M–X": 3.06, "M–Y": 2.12, "Y–H": 2.71, "X–H": 0.96}, "Bader_charges": {"M": 0.86, "X": -1.48, "Y": -0.74, "H": 0.63}, "other_bonds_changed": {"made": {"Na–H(Y)": 1, "Na–O": 1}, "parted": {"Na–O(X)": 1, "Na–O": 1}}, "gap_at_Γ_eV": {"r²SCAN+rVV10": 3.22, "PBE0-D3(BJ)": 4.88}}, "products": {"distances_Å": {"M–X": 3.2, "M–Y": 2.12, "Y–H": 3.64, "X–H": 0.97}, "Bader_charges": {"M": 0.86, "X": -1.5, "Y": -0.74, "H": 0.64}, "Y's_neighbours_Å": "Na 2.12, Na 2.12, Na 2.23, Na 2.29", "other_bonds_changed": {"made": {"Na–H(Y)": 1}, "parted": {"Na–O(X)": 1, "Na–O": 1}}, "gap_at_Γ_eV": {"r²SCAN+rVV10": 3.06, "PBE0-D3(BJ)": 4.72}}, "atoms_about_M_at_the_top_Å": "Na(M) 0.00 0.00 0.00; H(Y) 1.52 -0.31 -1.44; O -2.12 -0.58 0.89; O 0.14 1.58 1.77; O -0.23 2.02 -1.37; Na -1.83 1.81 0.66; O(X) -0.16 -2.75 -1.34; Na 0.15 0.58 -3.02; Na -1.42 -2.72 0.58; O -1.65 -0.98 -2.53; H(H) 0.78 -2.92 -1.44; Na 3.14 -1.61 -1.29; Si -1.06 -2.53 -2.73; Na 3.36 1.38 -1.35; O 4.03 -0.14 0.13; O 1.63 -0.40 -4.35; O -2.31 -3.51 -2.45; O -0.37 -2.77 -4.13; O 2.60 -5.22 -0.95", "rates": {"25 °C": {"log10_prefactor_per_s": 12.4, "log10_rate_once_there_per_s": -9.7, "log10_rate_at_1_bar_per_s": -18.8, "its_range_over_the_methods": [-20.8, -17.2], "free_energy_of_reaction_eV": 1.79}, "400 °C": {"log10_prefactor_per_s": 12.5, "log10_rate_once_there_per_s": 2.7, "log10_rate_at_1_bar_per_s": -4.4, "its_range_over_the_methods": [-5.3, -3.7], "free_energy_of_reaction_eV": 2.24}, "900 °C": {"log10_prefactor_per_s": 12.5, "log10_rate_once_there_per_s": 6.9, "log10_rate_at_1_bar_per_s": 0.5, "its_range_over_the_methods": [0.0, 0.9], "free_energy_of_reaction_eV": 2.84}}}}, {"cell": 2, "atoms_M_and_X": [4, 42], "chosen_for": "being typical", "no_result": "r²SCAN+rVV10 gave no result here. The search hadn't ended after 158 DFT calculations."}, {"cell": 3, "atoms_M_and_X": [8, 40], "chosen_for": "a low top and low products", "outcome": "The path has one saddle. The barrier counts from another minimum of the molecule's, which lies 0.02 eV under the path's start. M and X stay bonded in the products.", "over_the_free_gas_and_the_bare_film_eV": {"before the top": {"r²SCAN+rVV10": -0.14, "r²SCAN": -0.05, "rev-vdW-DF2": -0.09, "PBE0-D3(BJ)": -0.17}, "top": {"r²SCAN+rVV10": 0.9, "r²SCAN": 1.02, "rev-vdW-DF2": 1.04, "PBE0-D3(BJ)": 0.83}, "products": {"r²SCAN+rVV10": 0.52, "r²SCAN": 0.64, "rev-vdW-DF2": 0.54, "PBE0-D3(BJ)": 0.42}}, "barrier_eV": {"r²SCAN+rVV10": 1.04, "r²SCAN": 1.07, "rev-vdW-DF2": 1.13, "PBE0-D3(BJ)": 1.0}, "r²SCAN+rVV10": {"zero-point_energies_to_add_eV": {"before the top": 0.11, "top": 0.15, "products": 0.18}, "top's_imaginary_wavenumber_with_the_rest_of_the_film_held_per_cm": 316, "bare_film": {"M's_neighbours_Å": "O 2.34, O 2.36, O 2.48, O 2.58", "X's_neighbours_Å": "Si 1.59, Na 2.27, Na 2.34, Na 2.36", "angles_at_X_from_M_degrees": [101, 104, 135], "distances_Å": {"M–X": 2.34}, "Bader_charges": {"M": 0.89, "X": -1.63}, "gap_at_Γ_eV": {"r²SCAN+rVV10": 3.9, "PBE0-D3(BJ)": 5.85}}, "before the top": {"distances_Å": {"M–X": 2.34, "M–Y": 2.76, "Y–H": 0.75, "X–H": 3.56}, "Bader_charges": {"M": 0.89, "X": -1.63, "Y": -0.03, "H": 0.01}, "Y's_neighbours_Å": "H 0.75", "gap_at_Γ_eV": {"r²SCAN+rVV10": 4.11, "PBE0-D3(BJ)": 6.05}}, "top": {"distances_Å": {"M–X": 3.44, "M–Y": 2.21, "Y–H": 2.91, "X–H": 0.96}, "Bader_charges": {"M": 0.86, "X": -1.46, "Y": -0.78, "H": 0.61}, "other_bonds_changed": {"parted": {"Na–O": 1}}, "gap_at_Γ_eV": {"r²SCAN+rVV10": 3.91, "PBE0-D3(BJ)": 5.55}}, "products": {"distances_Å": {"M–X": 2.7, "M–Y": 2.26, "Y–H": 4.14, "X–H": 1.0}, "Bader_charges": {"M": 0.88, "X": -1.51, "Y": -0.78, "H": 0.65}, "Y's_neighbours_Å": "Na 2.20, Na 2.26, Na 2.30, Na 2.41", "other_bonds_changed": {"made": {"Na–H(Y)": 1, "Na–O": 2}, "parted": {"Na–O": 2, "Na–O(X)": 1}}, "gap_at_Γ_eV": {"r²SCAN+rVV10": 3.69, "PBE0-D3(BJ)": 5.33}}, "atoms_about_M_at_the_top_Å": "Na(M) 0.00 0.00 0.00; H(Y) -1.92 -0.78 0.78; O -1.06 -0.04 -1.95; O 1.28 1.49 1.10; H(H) 0.61 -2.00 1.53; O 1.59 -0.28 -2.03; Si 0.15 -0.27 -2.94; Na -2.91 0.65 -0.87; O(X) 0.33 -2.83 1.92; Na -1.85 -3.18 0.97; Na -3.19 0.04 2.43; O 3.26 -1.84 2.03; Si 0.34 -2.89 3.58; Na 1.21 -4.57 0.54; O -0.82 -2.12 4.29; O 1.78 -2.29 4.14; O 0.46 -4.49 3.91", "rates": {"25 °C": {"log10_prefactor_per_s": 11.5, "log10_rate_once_there_per_s": -6.0, "log10_rate_at_1_bar_per_s": -10.4, "its_range_over_the_methods": [-12.8, -9.3], "free_energy_of_reaction_eV": 1.0}, "400 °C": {"log10_prefactor_per_s": 11.7, "log10_rate_once_there_per_s": 3.9, "log10_rate_at_1_bar_per_s": -1.0, "its_range_over_the_methods": [-2.1, -0.6], "free_energy_of_reaction_eV": 1.5}, "900 °C": {"log10_prefactor_per_s": 11.7, "log10_rate_once_there_per_s": 7.2, "log10_rate_at_1_bar_per_s": 2.2, "its_range_over_the_methods": [1.6, 2.5], "free_energy_of_reaction_eV": 2.16}}}}], "run_times": ["r²SCAN+rVV10 relaxation of the film alone, in VASP, 3 runs (108 atoms): 309 to 1,136 s each on 16 vCPUs (AMD EPYC, Intel Xeon).", "a search for the reaction's paths with the learned potential PET-MAD and D3(BJ), 3 runs (110 atoms): 6,938 to 8,102 s each on 8 vCPUs (AMD EPYC, Intel Xeon).", "r²SCAN+rVV10 search for the saddle and its two sides, in VASP, with the learned potential PET-MAD choosing the steps, 6 runs (110 atoms): 2,645 to 29,014 s each on 16 vCPUs (AMD EPYC, Intel Xeon).", "r²SCAN+rVV10 relaxation of the products, in VASP, with the learned potential PET-MAD choosing the steps, 6 runs (110 atoms): 521 to 1,701 s each on 16 vCPUs (AMD EPYC, Intel Xeon).", "single points in r²SCAN+rVV10, then rev-vdW-DF2, then r²SCAN, then PBE0-D3(BJ), in VASP, 15 runs (2 to 110 atoms): 162 to 2,281 s each on 16 vCPUs (AMD EPYC, Intel Xeon).", "r²SCAN+rVV10 vibrations of the reacting atoms, by finite differences, in VASP, 16 runs (108 to 110 atoms): 871 to 2,273 s each on 16 vCPUs (AMD EPYC, Intel Xeon).", "r²SCAN+rVV10 single points with no spin, opposed spins and as a triplet, in VASP, 8 runs (110 atoms): 1,890 to 9,237 s each on 16 vCPUs (AMD EPYC, Intel Xeon).", "r²SCAN+rVV10 relaxation of the film once the gas is taken out, in VASP, with the learned potential PET-MAD choosing the steps, 4 runs (108 atoms): 279 to 586 s each on 16 vCPUs (AMD EPYC, Intel Xeon).", "r²SCAN+rVV10 relaxation and vibrations of the free gas, in VASP (2 atoms): 198 s on 16 vCPUs (AMD EPYC)."]}